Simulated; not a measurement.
{"formula": "CuZnSi4O10", "space_group": "P4/ncc", "property": "altermagnetism and spin splitting", "method": {"name": "r²SCAN+U (U = 3 eV on Cu)", "program": "dft", "known_error": "Its classing of a given order agreed with a second analysis for all 137 antiferromagnets in our tests, so it is as sure as the calculated order and structure."}, "notes": ["These values belong to the calculated collinear order, which may well not be the real one, and another order would have others.", "In the calculated order, spins are opposed in all of the Cu–Cu pairs at 5.45 Å and in none at 7.16 Å. The real crystal's pattern can be another.", "The remaining notes are on the crystal's structure and ground state.", "In our tests on ten oxides and oxychlorides of divalent Cu, the gap in r²SCAN with a U missed measured ones by 0.4 eV on average, and was from 1.0 too narrow to 0.4 too wide.", "r²SCAN+U can choose the wrong magnetic order, or give one to a crystal that really has none."], "caution": "Some of these results are doubtful; see the notes after them.", "values": {"is_altermagnet": false, "largest_spin_moment_within_a_sphere_μB": 0.73, "best_other_order_less_best_altermagnet_meV_per_magnetic_atom": -0.4}, "structure": {"origin_choice": 2, "cell": {"a": 7.156, "c": 14.714}, "sites": [["Cu", "4c", 0.25, 0.25, 0.0692], ["Zn", "4b", 0.75, 0.25, 0], ["Si", "16g", 0.0115, 0.5862, 0.1438], ["O", "8f", 0.5574, 0.4426, 0.25], ["O", "16g", 0.0018, 0.6918, 0.6239], ["O", "16g", 0.0129, 0.6686, 0.4257]], "relaxed_in": "r²SCAN+U (U = 3 eV on Cu)", "starting_structure": "a calculated one from the Alexandria database"}, "ground_state": {"method": "r²SCAN+U", "program": "dft", "energy_above_hull_meV_per_atom": 66, "magnetic_order": "antiferromagnetic", "kind_of_order_is_decided_in_this_method": false}, "notes_on_the_results": {"notes": ["It isn't an altermagnet, since an inversion takes one spin's atoms to the other's, which makes the two spins' bands the same at every k-point. Of the orders that were searched, the best altermagnet lies within 0.5 meV per Cu of it, which is too close to rank. That compares the best order of each sort on the structure and k-points of the search's rougher runs, and so leaves out what each gains by relaxing.", "The remaining notes are on the crystal's structure and ground state.", "The magnetic order is undecided, since the lowest states are too close to rank with confidence.", "The gap depends on the order: in r²SCAN+U and on the same k-points, another state, with a net moment of 0.5 μB per formula unit, has a gap that is 0.22 eV narrower."]}}